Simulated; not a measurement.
{"formula": "Ca2CuFeO3Se", "space_group": "P4/nmm", "property": "magnetocrystalline anisotropy and orbital moments", "method": {"name": "r²SCAN with spin–orbit coupling, in the projected form, by second variation", "program": "dft", "known_error": "On insulators with first-row d³ or high-spin d⁵ ions in our tests, it missed the measured anisotropy by up to 0.35 meV per magnetic atom. On eight of those in the DFT code, second variation missed by up to 0.13 meV, which was half of that crystal's measured value, and gave the wrong sign for one with a tiny anisotropy. r²SCAN has no unique form for spins that can tilt. On 60 random magnets with small cells, in the DFT code but with older PAW data and coarser k-meshes, the spin–orbit part in its multicollinear form, which we trust less, differed from the projected form's by a median of 21%, and had the other sign for 6. In the projected form, second variation came within 10% of self-consistent runs for 56 of the 58 of those that had both."}, "notes": ["In the calculated order, spins are opposed in all of the Fe–Fe pairs at 3.84 Å and in none at 5.42 Å. The real crystal's pattern can be another.", "The anisotropy is for 0 K, and includes the dipolar energy. We haven't tested the orbital moments against measurements.", "An element's sites are numbered as they come in the structure.", "The remaining notes are on the crystal's structure and ground state.", "r²SCAN can choose the wrong magnetic order, or give one to a crystal that really has none."], "caution": "The crystal's structure or ground state is in some doubt; see the notes after the results.", "structure": {"origin_choice": 2, "cell": {"a": 3.835, "c": 15.341}, "sites": [["Ca", "2c", 0.25, 0.25, 0.199], ["Ca", "2c", 0.25, 0.25, 0.4158], ["Cu", "2a", 0.75, 0.25, 0], ["Fe", "2c", 0.25, 0.25, 0.6836], ["O", "2c", 0.25, 0.25, 0.5608], ["O", "4f", 0.75, 0.25, 0.2947], ["Se", "2c", 0.25, 0.25, 0.896]], "relaxed_in": "r²SCAN", "starting_structure": "a calculated one from the Open Quantum Materials Database"}, "values": {"anisotropy_constant_MJ_per_m3": -0.23, "anisotropy_energy_meV_per_magnetic_atom": -0.16, "easy_plane_at_right_angles_to": "c", "direction_is_clear_of_the_known_error": false, "orbital_moments_μB": {"spins along c": {"Fe": 0.016, "O1": 0.0}, "spins along [110]": {"Fe": 0.017, "O1": 0.002}}}, "ground_state": {"method": "r²SCAN", "program": "dft", "energy_above_hull_meV_per_atom": 11, "magnetic_order": "antiferromagnetic"}, "notes_on_the_results": {"notes": ["Spin–orbit coupling is added to the collinear state by second variation. In r²SCAN the spin moments within atomic spheres are Fe ±3.60, O1 ±0.19 μB. Without spin–orbit coupling, and on a rough k-mesh, the gap is about 0.8 eV.", "The spins come out lying in the plane at right angles to c. Along c they cost 0.164 meV per magnetic atom more, so K = −0.233 MJ/m³. In our tests on insulators semilocal functionals have missed by as much as this K, so which direction is easiest is in some doubt. The order has less symmetry than the crystal, and these directions are for one of its domains.", "In meV per magnetic atom, the energy along [110] less that along c is made of −0.209 from spin–orbit coupling in second variation and +0.045 from the dipolar fields between the atoms (without a sample's shape). Half the change in each element's spin–orbit energy is Ca +0.001, Cu +0.002, Fe −0.207, O −0.004, Se −0.002. That splits what two elements cause together equally between them, and would add up to the first part if second order were exact.", "Orbital moments are means over a site's atoms, projected on orthogonalised (Löwdin) atomic orbitals, in second variation, and positive where parallel to the atom's spin.", "The dipolar part is summed over the spin density of the run without spin–orbit coupling. It leaves out each atom's field on itself, taking an atom to be all the points that lie nearest to it. With touching spheres as the atoms, it would be +0.057 meV per magnetic atom, in place of +0.045.", "In its projected form, r²SCAN sees the spin density only along the direction that is being tested, so a tilt of the spins away from that direction has no exchange field.", "The finest k-mesh has 288 points, with a smearing of 0.05 eV. The directions are compared by their free energies at that smearing. The PAW data and the cutoff, of 594 eV, are the defaults of the DFT code.", "The remaining notes are on the crystal's structure and ground state.", "Without a U, the gap in r²SCAN of a compound with moments on an open d shell can be several times too narrow."]}, "run_times": {"this_property": ["r²SCAN single point (32 atoms, 36 k-points, spin-polarised): 43 s on 8 vCPUs (Intel Xeon).", "NumPy and SciPy, dipolar sum over the spin density: 26 s on 8 vCPUs (Intel Xeon).", "r²SCAN single point with force-theorem magnetic anisotropy, continued from the converged state, 2 runs (32 atoms, 36 k-points, spin-polarised): 88 s and 5.6 min (288-point k-mesh for the non-self-consistent bands) on 8 vCPUs (Intel Xeon).", "Together these used 66 vCPU-minutes."]}}